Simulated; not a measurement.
{"property": "adsorption energy", "adsorbate": "BH3", "adsorbate_name": "borane", "adsorbate_formula": "H3B", "surface": "α-quartz SiO₂(0001) with 9.7 geminal silanols per nm²", "series": ["Adsorption of compounds of B on α-quartz SiO₂(0001) with 9.7 geminal silanols per nm², changing the ligands", "Adsorption of the compounds MH3 on α-quartz SiO₂(0001) with 9.7 geminal silanols per nm², changing the central atom M", "Adsorption of BH3 on hydroxylated SiO₂, changing its form and face"], "definition": "The energy of the slab with one adsorbate, less those of the relaxed clean slab and the free adsorbate, so that a negative one means binding. It has no zero-point, thermal or spin–orbit term.", "method": "Plane-wave PAW DFT, with a dipole correction and Gaussian smearing of 0.01 eV, extrapolated to none. r²SCAN+rVV10 relaxed the slabs at a cutoff of 570 eV with the Γ point. rev-vdW-DF2, RPBE-D3, HSE06-D3 and ωB97M-V are self-consistent single points on those structures, at 510 eV (570 for ωB97M-V). D3 is the dftd3 library's, with zero damping for RPBE and Becke–Johnson damping for HSE06. The free adsorbate is in a box, at Γ. The DFT code's cutoffs are the middle of a smooth edge, and its single points have its search for lower electronic states. The slab's runs have no spin, and that with the adsorbate was tested for a magnetic state.", "slab": "The slab was cut from the bulk crystal, with five planes of Si. Its lowest layers are held at the bulk's places, and their cut bonds are capped with OH. Its top was annealed with the learned potential PET-MAD-S 1.6, and r²SCAN+rVV10 then chose among several forms. Its cell has 35 Si, 84 O and 28 H, and one adsorbate on one side, which is 0.70 per nm².", "search": "The learned potential PET-MAD with D3 proposed poses from 80 starts and 48 further moves. DFT took a few steps in 3 trials, and went on to relax 2. The search was for the whole molecule, and didn't look for its reactions, whose products may lie much lower. Starts were put in contact, so a barrier may lie between the gas and a structure here.", "known_errors": "Against 14 measured energies of small molecules on hydroxylated silica, r²SCAN+rVV10 failed our check. It missed them by 0.51 eV on average (95% of their mean), mostly binding too strongly, and changes between like cases by 0.30 eV (326%). The other methods' errors in the energies were 83% in rev-vdW-DF2, 78% in RPBE-D3, 101% in HSE06-D3 and 93% in ωB97M-V. All but one of those cases set a powder against the best site of a small patch of glass, which has deep hollows and strained Si. They leave out additions across a Si–O bond, by a rule made after the first results. On quartz, the one crystal, r²SCAN+rVV10's error was 5%. None of those adsorbates had B. In 76 adsorptions of molecules on silicon and, less often, its oxide and nitride, mostly weak ones, the mean differences from our values corrected to CCSD(T) were 8% (0.05 eV) for r²SCAN+rVV10, 10% for rev-vdW-DF2, 12% for ωB97M-V, 15% for RPBE-D3 and 17% for HSE06-D3. In 70 random cases, two searches that were at least as thorough as this one differed by over 0.05 eV in five (by up to 1.2 eV, or about 50%), and in a sixth only one of them found a minimum with the molecule whole. So a lower structure is missed in a few per cent or more. In 25 cases, 1.3 to 2 times the area moved the energy by 0.02 eV on average (1%), and 0.19 at most. In 27 cases on nine crystalline faces, a slab half as thick again moved it by 0.01 eV on average (1%) and 0.08 at most, but on rutile TiO₂(110) the thickness moved it by up to 0.3 eV (12%).", "notes": ["The energies count from a single molecule, but its vapour can be largely dimers or larger clusters, from which it would bind less strongly."], "adsorption_energy_eV": {"r²SCAN+rVV10": -0.95, "rev-vdW-DF2": -0.89, "RPBE-D3": -0.73, "HSE06-D3": -0.97, "ωB97M-V": -0.81}, "agreement": "The 5 functionals agree on the sign. They span 0.24 eV, or 25% of r²SCAN+rVV10's value.", "the_same_from_half_of_B2H6_eV": {"r²SCAN+rVV10": 0.13, "rev-vdW-DF2": 0.13, "RPBE-D3": 0.28, "HSE06-D3": 0.12, "ωB97M-V": 0.15}, "log10_of_the_desorption_rate_per_s": {"about": "Only an estimate, which takes the binding energy for the barrier. Its prefactor of 1e15 per second is assumed, and could be off by two or three powers of ten. Each 0.1 eV of error in the energy is about another, and r²SCAN+rVV10 mostly binds too strongly, so the true rate is probably higher, and may lie outside the range. A reaction may come first.", "150 °C": {"r²SCAN+rVV10": 4, "range_over_the_functionals": [3, 6]}, "300 °C": {"r²SCAN+rVV10": 7, "range_over_the_functionals": [6, 9]}}, "in_r²SCAN+rVV10": {"geometry": {"about": "A bond here is a distance within 0.4 Å of the sum of two covalent radii, or 0.3 Å with H.", "binding": "Its B is bonded to 1 O of the surface.", "bonds_to_the_surface": {"adsorbate B (which had bonds to 3 H) to surface O (which had bonds to 1 H and 1 Si)": {"ang": [1.63], "bond_index_ICOBI": [0.62]}}, "height_of_its_lowest_B_over_the_outermost_O_ang": 1.38, "its_most_changed_bonds_free_and_adsorbed_ang": {"B–H": [[1.19, 1.219], [1.191, 1.209], [1.19, 1.198]]}, "angles_free_and_adsorbed_deg": {"at its bonded B": [[120.0, 120.0, 120.0], [112.2, 114.2, 114.2]]}, "largest_move_in_the_slab_but_for_H_ang": {"O": 0.4}, "shortest_distance_to_its_periodic_images_ang": 10.91}, "parts_of_the_energy_eV": {"straining_the_slab": 0.34, "straining_the_adsorbate": 0.58, "joining_the_two_in_those_shapes": -1.87}, "rVV10's_term_within_the_whole_eV": -0.11, "bader_charges_e": {"net_on_the_adsorbate's_atoms": 0.0, "at_its_closest_bonds_before_and_after": {"adsorbate B (which had bonds to 3 H)": [1.93, 1.95], "surface O (which had bonds to 1 H and 1 Si)": [-1.5, -1.54]}}, "dipole_of_the_free_adsorbate_debye": 0.0, "shift_of_the_vacuum_level_on_adsorption_eV": 0.38, "vibrations": {"about": "Harmonic and unscaled. The slab is fixed but for atoms bonded to the adsorbate (unless 6.5 or more times as heavy as their partner), so some modes are partly the slab's. The zero-point change is with all of it fixed. The adsorbed list has only modes with over 12% of their kinetic energy on the adsorbate. Modes against the surface are rough, and those under 100 cm⁻¹ aren't listed.", "free_per_cm": [2690, 2689, 2552, 1195, 1195, 1156], "adsorbed_per_cm": [2568, 2484, 2401, 1250, 1194, 1185, 1091, 933, 840, 702, 369, 322, 233, 203, 152], "change_of_zero_point_energy_on_adsorption_eV": 0.16}, "other_relaxed_structures": [{"binding": "Its B is bonded to 1 O of the surface.", "closest_bonds": ["adsorbate B (which had bonds to 3 H) to surface O (which had bonds to 1 H and 1 Si), 1.62 Å"], "energy_from_the_same_zero_eV": -0.9}], "structure": {"about": "In Å, from the slab's nearest atom, with z along the outward normal.", "cell_ang": [[12.878, 0.0, 0.0], [-6.439, 11.153, 0.0], [0.0, 0.0, 26.0]], "adsorbate": ["B -2.02 -0.18 0.69", "H -2.81 -0.44 1.55", "H -1.68 0.98 0.66", "H -1.10 -0.97 0.66"], "nearest_atoms_of_the_slab": ["H 0.00 0.00 0.00", "O -2.78 -0.40 -0.73", "H -3.09 -1.35 -0.81", "O 0.80 0.30 -0.48", "Si -3.26 0.95 -1.57", "O -1.93 1.71 -2.05", "O -4.17 1.91 -0.63", "H 0.99 1.97 -0.62", "O -3.24 -2.92 -0.68", "O -1.00 -2.97 -2.05", "Si 1.53 -0.69 -1.55", "H -3.76 3.59 -0.65", "H 1.81 -2.83 -0.68", "H -5.12 1.69 -0.58", "H -4.19 -3.18 -0.65", "O 0.51 -1.02 -2.77", "O 2.24 -1.97 -0.88", "Si -2.26 -3.87 -1.60", "O 1.33 2.87 -0.82"]}}, "orbital_levels_from_the_vacuum_eV": {"about": "A thin slab's edges differ from a thick crystal's, and may be those of either face. An empty level within 1.2 eV of the vacuum is left out.", "r²SCAN+rVV10": {"clean_slab_over_the_whole_zone": {"highest_filled": -8.37, "lowest_empty": -1.91}, "free_adsorbate": {"highest_filled": -8.79, "lowest_empty": -2.52}, "with_the_adsorbate_on_the_mesh": {"highest_filled": -7.62, "lowest_empty": -2.26, "shares_of_those_on_the_adsorbate": [0.79, 0.01]}}, "HSE06": {"clean_slab_over_the_whole_zone": {"highest_filled": -9.29, "lowest_empty": -1.64}, "free_adsorbate": {"highest_filled": -9.52, "lowest_empty": -2.35}, "with_the_adsorbate_on_the_mesh": {"highest_filled": -8.3, "lowest_empty": -1.99, "shares_of_those_on_the_adsorbate": [0.81, 0.01]}}}, "runs_below": "They are those on the slab with its adsorbate, and any that ran out of memory. The references' had like inputs, and are left out with their warnings. The first steps were stopped after six on purpose, which the DFT code can call a failure.", "run_times": ["search for poses with the learned potential PET-MAD-S 1.6.0 and D3 (151 atoms): 1,545 s on 16 vCPUs (AMD EPYC).", "r²SCAN+rVV10 first steps from several poses in the DFT code (151 atoms): 176 s on 8 vCPUs (AMD EPYC).", "r²SCAN+rVV10 forces at displaced structures, for vibrations, in the DFT code (151 atoms): 2,023 s on 8 vCPUs (Intel Xeon).", "r²SCAN+rVV10 single point, 2 runs (151 atoms): 130 to 151 s each on 8 vCPUs (AMD EPYC, Intel Xeon).", "rev-vdW-DF2 and RPBE single points (151 atoms): 26 s on 8 vCPUs (AMD EPYC).", "HSE06 single point (151 atoms): 217 s on 8 vCPUs (AMD EPYC).", "ωB97M-V single point (151 atoms): 582 s on 8 vCPUs (AMD EPYC)."]}